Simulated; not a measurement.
{"formula": "NdPdTl", "space_group": "P-62m", "property": "electric field gradients and quadrupole couplings", "method": {"name": "r²SCAN", "program": "our DFT code", "known_error": "In our tests on 74 crystals, 83 quadrupole couplings of various elements lay typically 10% from the measured ones, and within 25% four times in five, though small ones can be far off."}, "notes": ["The gradients are for atoms at rest. Vzz is the tensor's principal value of largest size. A coupling is the size of eQVzz/h, for the isotope's tabulated quadrupole moment Q (Stone, IAEA, INDC(NDS)-0833, 2021). A site's number counts its element's sites in the structure's order.", "Spin–orbit coupling is left out, which can move the gradients at and beside Tl. In our tests it moved some heavy elements' by next to nothing, and Bi's in Bi₂Se₃ by over half.", "We haven't compared a gradient at Tl with measurement, so the known error doesn't cover it.", "In our tests on five metals of lanthanides with 4f in the core, each relaxed in both codes, our DFT code's and VASP's gradients at atoms other than the lanthanide and Pt differed by up to a quarter, and small ones and their asymmetries by more.", "Any hyperfine field from the 4f moments of Nd is left out.", "The remaining notes are on the crystal's structure and ground state.", "Nd is calculated as trivalent, with its 4f electrons held in the core, so their moment and levels are left out. Its PAW file is pslibrary's, regenerated with an added f projector that was set by agreement with VASP.", "The ground state's values with spin–orbit coupling are our DFT code's without it, plus the changes that VASP finds in r²SCAN, since our DFT code can't add it with our PAW files that hold 4f electrons in the core."], "caution": "Some of these results are doubtful; see the notes after them.", "values": {"sites": {"Nd": {"Vzz_1e21_V_per_m2": null}, "Pd1": {"Vzz_1e21_V_per_m2": 3.29, "asymmetry": 0.0, "Vzz_axis": "along c", "isotope": "105Pd", "quadrupole_coupling_size_MHz": 52.5, "highest_NQR_line_MHz": 15.7}, "Pd2": {"Vzz_1e21_V_per_m2": 14.4, "asymmetry": 0.0, "Vzz_axis": "along c", "isotope": "105Pd", "quadrupole_coupling_size_MHz": 231, "highest_NQR_line_MHz": 69.2}, "Tl": {"Vzz_1e21_V_per_m2": -15.4, "asymmetry": 0.01}}}, "structure": {"cell": {"a": 7.91, "c": 3.911}, "sites": [["Nd", "3f", 0.4051, 0, 0], ["Pd", "1a", 0, 0, 0], ["Pd", "2d", "1/3", "2/3", 0.5], ["Tl", "3g", 0.7373, 0, 0.5]], "relaxed_in": "r²SCAN", "starting_structure": "a measured one from the Crystallography Open Database"}, "ground_state": {"method": "r²SCAN", "program": "our DFT code", "energy_above_hull_meV_per_atom": 0, "magnetic_order_without_4f_moments": "none"}, "notes_on_the_results": {"notes": ["In 10²¹ V/m², Vzz comes out as +1.65 (asymmetry 0.38) at Nd. That isn't given as a value, since the 4f electrons are frozen as a round shell, which leaves out their own gradient.", "At Pd1, a coarser mesh of k-points changes the gradient by 8%.", "By Löwdin's projections, Pd1's d orbitals hold 9.33 electrons, and dxy + dx²−y² − (dxz + dyz)/2 − dz² is +0.03, with z along the axis of Vzz; Pd2's d orbitals hold 9.32 electrons, and dxy + dx²−y² − (dxz + dyz)/2 − dz² is 0.00, with z along the axis of Vzz. These counts move charge from anions to cations, so they compare only between sites with like neighbours, and to about 0.03 electron. A positive imbalance makes Vzz more positive, but uneven p orbitals, which aren't counted, often outweigh it.", "The gradient at Pd1 and Pd2 is what is left of large parts that cancel. In our repeats of gradients over 0.3 × 10²¹ V/m² that passed our other checks, our DFT code's and VASP's sizes differed by over a quarter at 3 of 36 sites of Pd and 12 of 55 of Pt.", "At Tl, a coarser mesh of k-points may change the gradient by up to a quarter, or by 0.04 × 10²¹ V/m² where it is small.", "The remaining notes are on the crystal's structure and ground state.", "Learned potentials relaxed some other structures of this formula and put them higher, and DFT didn't calculate them, so one may still be lower."]}, "run_times": {"this_property": ["Our DFT code, r²SCAN single point with electric field gradients (9 atoms, 2,541 k-points): 32 s on 16 vCPUs (AMD EPYC).", "Our DFT code, r²SCAN single point with electric field gradients (9 atoms, 1,024 k-points): 40 s on 4 vCPUs (AMD EPYC).", "Our DFT code, r²SCAN single point (9 atoms, 637 k-points): 43 s on 4 vCPUs (AMD EPYC).", "Together these used 14 vCPU-minutes."]}}